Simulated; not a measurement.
{"formula": "MnRh2O4", "space_group": "Fd-3m", "property": "altermagnetism and spin splitting", "method": {"name": "r²SCAN+U (U = 1.7 eV on Mn)", "program": "dft", "known_error": "Its classing of a given order agreed with a second analysis for all 137 antiferromagnets in our tests, so it is as sure as the calculated order and structure."}, "notes": ["The remaining notes are on the crystal's structure and ground state.", "In our tests on oxides, the gap in r²SCAN with a U missed measured ones by 0.5 eV on average, and was about as often too wide as too narrow.", "r²SCAN+U can choose the wrong magnetic order, or give one to a crystal that really has none."], "structure": {"origin_choice": 2, "cell": {"a": 8.634}, "sites": [["Mn", "8a", 0.125, 0.125, 0.125], ["Rh", "16d", 0.5, 0.5, 0.5], ["O", "32e", 0.2627, 0.2627, 0.2627]], "relaxed_in": "r²SCAN+U (U = 1.7 eV on Mn)", "starting_structure": "a calculated one from the Materials Project"}, "values": {"is_altermagnet": false, "largest_spin_moment_within_a_sphere_μB": 4.04}, "ground_state": {"method": "r²SCAN+U", "program": "dft", "energy_above_hull_meV_per_atom": 0, "magnetic_order": "antiferromagnetic"}, "notes_on_the_results": {"notes": ["In the calculated order, spins are opposed in all of the Mn–Mn pairs at 3.74 Å. The real crystal's pattern can be another.", "It isn't an altermagnet, since an inversion takes one spin's atoms to the other's, which makes the two spins' bands the same at every k-point. None of the orders that were searched is one."]}}